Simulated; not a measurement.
{"film": "porous organosilicate glass (SiCOH) with two methyl groups to three Si", "gas": "H₂O", "bond": "Si–O", "reaction": "Si–O + H₂O → Si–OH + H–O", "method": "Plane-wave PAW DFT in VASP 6.6.1, at Γ, in fixed periodic cells with one molecule and no spin. The learned potential PET-MAD, with D3(BJ), proposed paths from each bond's roomiest sides, chose the bonds that DFT repeats, and chose the optimiser's steps. r²SCAN+rVV10 converged every minimum and saddle on its own forces at 400 eV, and relaxed down both sides of each saddle. Vibrations, and the energies that an outcome or a doubt quotes, are also at those settings. The other energies are single points at those structures, at 600 eV and with harder PAW datasets for most non-metals, in r²SCAN+rVV10, r²SCAN, rev-vdW-DF2 and PBE0-D3(BJ), of which the last three may prefer other structures. The top and the products were also tried as a triplet and with opposed spins, in r²SCAN+rVV10.", "cells": "The film is modelled by 5 periodic cells, with no surface, which were chosen from 12 for a low energy and a wide gap. Each was built from chosen groups, with no dangling bond, by Wooten, Winer and Weaire's bond switching on our own rough springs, at a chosen 1.12 g/cm³ and around a pore about 1 nm wide, so its chemistry is assumed, and a deposited film has more defects. The learned potential PET-MAD-S 1.6 then relaxed each, with or without a brief anneal, and kept whichever of 50 or more local disturbances lowered it, and r²SCAN+rVV10 relaxed it to zero stress. This record uses 3 of them, with their atoms relaxed again in VASP.", "atoms_in_a_cell": {"Si": 27, "C": 18, "O": 45, "H": 54}, "check_against_measurements": "These reactions missed our check against the literature, which is thin, and covers only H₂O and H₂ at Si–O, Ge–O, Si–Si and Si–N. With zero-point energies, r²SCAN+rVV10's lowest energies of reaction were 0.5 to 1.6 eV under four measured enthalpies, in silica, a sodium silicate and amorphous silicon, with one sign right. That mean error of 1.1 eV, or 530% of their size, misses both our first mark of 35% and the looser 0.3 eV that replaced it. Looking afterwards, we found each measured value between our lowest and typical ones, so these quickly made cells' most strained bonds are probably weaker than those that such measurements see. Only two of three measured orders were right, as H₂ came out harder to free from silicon than from its nitride. Two barriers met their mark of 25% on average, which says little: H₂'s release from silicon was 36% too high, and SiO₂'s typical barrier for H₂O matched a value that a model only extrapolates from the growth of cracks.", "known_errors": "In 14 such reactions of small molecules, all four functionals put the top too low against CCSD(T), by 0.16 to 0.23 eV on average (12 to 18%). So their agreement doesn't bound the error, and a rate may be 10³ to 10⁴ times too high at 25 °C, though tunnelling would raise the true one. Their energies of reaction were 0.03 to 0.05 eV off (4 to 8%). At 26 bonds in films, none of them a sulphide or selenide, our second DFT code agreed in r²SCAN+rVV10 to about 0.01 eV (1 to 2%). So did a 2×2×2 mesh, but for In₂O₃ and silicon's Si–Si, where it was 0.05 to 0.08 eV higher (3 to 13%). The search can miss the molecule's lowest pose near a bond, which leaves a barrier too low. The rest is by the learned potential. In a cell twice as wide, tops moved by 0.05 eV on average (3%) and products by 0.08 eV (13%), mostly down. The choice of random bonds leaves a typical value unsure by about 0.2 eV (11% of a top, and 27% of an energy of reaction), and a lowest value depends on these cells' few most strained bonds. In eight cases of silicon's compounds with no metal, a search with twice the effort moved no lowest or median top or energy of reaction by over 0.07 eV (7% of their mean size).", "definitions": "The molecule H–Y splits across one of the film's bonds M–X, to give M–Y and X–H. Here M is Si, X is O, and Y is the molecule's O. Energies over the free gas include the strain of making room in a cell of fixed volume, which a surface would spare, and which can outweigh the bonds' own energies in a dense film or for a large molecule. The molecule reacts alone, inside the film. A second molecule, a surface, a charge or a radical can lower the barrier greatly. Other reactions, as where H goes to an atom that isn't bonded to M, weren't searched, and may be easier or end lower. These products too may lie lower once they have moved further apart. The top is the path's highest saddle, and the barrier counts from the lowest minimum found before it, which is usually the intact molecule near the bond or bound to M. Its way through the film to that minimum isn't included, and may be the slower step. The potential also proposed other forms of the molecule and of the products near the path's two ends, and the ways between those and the path weren't followed. The energy of reaction is that of the products' lowest form found. Where the film relaxed lower once the gas was taken away, energies count from that. Rates are for one bond, by harmonic transition-state theory, with no tunnelling or back reaction. Only the molecule, M, X and X's own H vibrate, none more softly than 60 cm⁻¹. A prefactor goes with the barrier as given, and so holds the zero-point term. The rate at 1 bar is the rate once there times the chance that a molecule is there, in equilibrium with an ideal gas, and free energies have each gas at 1 bar. The film needn't last at these temperatures.", "search": "The cells have 270 such bonds. The potential searched 24 at random, and 24 more whose tops or products were their cell's lowest in a quicker look at the rest. At the random ones it found a saddle at 24. Those counts aren't DFT's.", "summary_eV": {"the lowest top over the free gas": {"r²SCAN+rVV10": 0.94, "r²SCAN": 1.11, "rev-vdW-DF2": 0.94, "PBE0-D3(BJ)": 1.05}, "the barrier at the bond with the lowest top": {"r²SCAN+rVV10": 1.35, "r²SCAN": 1.41, "rev-vdW-DF2": 1.32, "PBE0-D3(BJ)": 1.43}, "the lowest energy of reaction": {"r²SCAN+rVV10": -0.37, "r²SCAN": -0.33, "rev-vdW-DF2": -0.37, "PBE0-D3(BJ)": -0.33}, "a typical top over the free gas": {"r²SCAN+rVV10": 1.33, "r²SCAN": 1.51, "rev-vdW-DF2": 1.33, "PBE0-D3(BJ)": 1.46, "note": "It's over 3 bonds."}, "a typical barrier": {"r²SCAN+rVV10": 1.71, "r²SCAN": 1.76, "rev-vdW-DF2": 1.65, "PBE0-D3(BJ)": 1.79, "note": "It's over 3 bonds."}, "a typical energy of reaction": {"r²SCAN+rVV10": -0.01, "r²SCAN": 0.12, "rev-vdW-DF2": 0.05, "PBE0-D3(BJ)": 0.07, "note": "It's over 3 bonds."}}, "methods_agree_on": {"the sign of the lowest energy of reaction": true, "the sign of a typical energy of reaction": false, "the order of the bonds' tops": true, "the order of their energies of reaction": true}, "bonds": [{"cell": 1, "atoms_M_and_X": [9, 71], "chosen_for": "a low top", "outcome": "The path has one saddle. The products' lowest form is 0.15 eV under the path's own end.", "over_the_free_gas_and_the_bare_film_eV": {"before the top": {"r²SCAN+rVV10": -0.41, "r²SCAN": -0.3, "rev-vdW-DF2": -0.38, "PBE0-D3(BJ)": -0.38}, "top": {"r²SCAN+rVV10": 0.94, "r²SCAN": 1.11, "rev-vdW-DF2": 0.94, "PBE0-D3(BJ)": 1.05}, "products": {"r²SCAN+rVV10": -0.22, "r²SCAN": -0.05, "rev-vdW-DF2": -0.18, "PBE0-D3(BJ)": -0.16}}, "barrier_eV": {"r²SCAN+rVV10": 1.35, "r²SCAN": 1.41, "rev-vdW-DF2": 1.32, "PBE0-D3(BJ)": 1.43}, "r²SCAN+rVV10": {"zero-point_energies_to_add_eV": {"before the top": 0.06, "top": 0.0, "products": 0.1}, "top's_imaginary_wavenumber_with_the_rest_of_the_film_held_per_cm": 646, "bare_film": {"M's_neighbours_Å": "O 1.61, O 1.62, O 1.62, O 1.62", "X's_neighbours_Å": "Si 1.61, Si 1.63", "angles_at_X_from_M_degrees": [133], "distances_Å": {"M–X": 1.61}, "Bader_charges": {"M": 3.26, "X": -1.63}, "gap_at_Γ_eV": {"r²SCAN+rVV10": 6.24, "PBE0-D3(BJ)": 7.77}}, "before the top": {"distances_Å": {"M–X": 1.62, "M–Y": 3.99, "Y–H": 0.97, "X–H": 2.14}, "Bader_charges": {"M": 3.26, "X": -1.63, "Y": -1.23, "H": 0.63}, "Y's_neighbours_Å": "H 0.97, H 0.97", "gap_at_Γ_eV": {"r²SCAN+rVV10": 5.82, "PBE0-D3(BJ)": 7.63}}, "top": {"distances_Å": {"M–X": 1.81, "M–Y": 1.82, "Y–H": 1.35, "X–H": 1.1}, "Bader_charges": {"M": 3.26, "X": -1.56, "Y": -1.4, "H": 0.67}, "gap_at_Γ_eV": {"r²SCAN+rVV10": 5.92, "PBE0-D3(BJ)": 7.53}}, "products": {"distances_Å": {"M–X": 3.28, "M–Y": 1.61, "Y–H": 2.97, "X–H": 0.97}, "Bader_charges": {"M": 3.25, "X": -1.43, "Y": -1.47, "H": 0.63}, "Y's_neighbours_Å": "H 0.98, Si 1.61", "gap_at_Γ_eV": {"r²SCAN+rVV10": 6.22, "PBE0-D3(BJ)": 7.74}}, "atoms_about_M_at_the_top_Å": "Si(M) 0.00 0.00 0.00; O 0.02 -0.92 -1.36; O 1.36 0.91 0.19; O 0.41 -1.18 1.14; O(X) -1.62 0.10 0.80; O(Y) -0.90 1.37 -0.80; H(H) -1.82 0.88 0.05; H -0.95 1.32 -1.76; Si -2.45 -0.51 2.12; O -1.74 0.11 3.44; C -2.46 -2.35 2.09; H 0.28 2.50 -3.27; H -2.38 3.35 0.96; O -3.93 0.10 1.95; H -1.45 2.80 -3.09", "rates": {"25 °C": {"log10_prefactor_per_s": 12.1, "log10_rate_once_there_per_s": -10.7, "log10_rate_at_1_bar_per_s": -11.0, "its_range_over_the_methods": [-13.6, -10.8], "free_energy_of_reaction_eV": 0.32}, "400 °C": {"log10_prefactor_per_s": 11.2, "log10_rate_once_there_per_s": 1.1, "log10_rate_at_1_bar_per_s": -2.1, "its_range_over_the_methods": [-3.3, -2.1], "free_energy_of_reaction_eV": 0.91}, "900 °C": {"log10_prefactor_per_s": 10.9, "log10_rate_once_there_per_s": 5.1, "log10_rate_at_1_bar_per_s": 1.1, "its_range_over_the_methods": [0.4, 1.1], "free_energy_of_reaction_eV": 1.66}}}}, {"cell": 1, "atoms_M_and_X": [19, 46], "chosen_for": "a low top", "outcome": "The path has one saddle. The products' lowest form is 0.15 eV under the path's own end.", "over_the_free_gas_and_the_bare_film_eV": {"before the top": {"r²SCAN+rVV10": -0.39, "r²SCAN": -0.22, "rev-vdW-DF2": -0.29, "PBE0-D3(BJ)": -0.29}, "top": {"r²SCAN+rVV10": 0.95, "r²SCAN": 1.11, "rev-vdW-DF2": 0.91, "PBE0-D3(BJ)": 1.07}, "products": {"r²SCAN+rVV10": -0.24, "r²SCAN": -0.16, "rev-vdW-DF2": -0.21, "PBE0-D3(BJ)": -0.19}}, "barrier_eV": {"r²SCAN+rVV10": 1.34, "r²SCAN": 1.33, "rev-vdW-DF2": 1.2, "PBE0-D3(BJ)": 1.36}, "r²SCAN+rVV10": {"zero-point_energies_to_add_eV": {"before the top": 0.08, "top": -0.01, "products": 0.11}, "top's_imaginary_wavenumber_with_the_rest_of_the_film_held_per_cm": 907, "bare_film": {"M's_neighbours_Å": "O 1.61, O 1.61, O 1.61, O 1.62", "X's_neighbours_Å": "Si 1.61, Si 1.61", "angles_at_X_from_M_degrees": [148], "distances_Å": {"M–X": 1.61}, "Bader_charges": {"M": 3.27, "X": -1.64}, "gap_at_Γ_eV": {"r²SCAN+rVV10": 6.24, "PBE0-D3(BJ)": 7.77}}, "before the top": {"distances_Å": {"M–X": 1.61, "M–Y": 3.29, "Y–H": 0.97, "X–H": 3.1}, "Bader_charges": {"M": 3.27, "X": -1.64, "Y": -1.25, "H": 0.62}, "Y's_neighbours_Å": "H 0.97, H 0.97", "gap_at_Γ_eV": {"r²SCAN+rVV10": 5.5, "PBE0-D3(BJ)": 7.24}}, "top": {"distances_Å": {"M–X": 1.91, "M–Y": 1.8, "Y–H": 1.18, "X–H": 1.25}, "Bader_charges": {"M": 3.27, "X": -1.56, "Y": -1.38, "H": 0.66}, "gap_at_Γ_eV": {"r²SCAN+rVV10": 6.07, "PBE0-D3(BJ)": 7.67}}, "products": {"distances_Å": {"M–X": 3.06, "M–Y": 1.62, "Y–H": 3.06, "X–H": 0.98}, "Bader_charges": {"M": 3.26, "X": -1.5, "Y": -1.48, "H": 0.68}, "Y's_neighbours_Å": "H 0.97, Si 1.62", "gap_at_Γ_eV": {"r²SCAN+rVV10": 6.18, "PBE0-D3(BJ)": 7.77}}, "atoms_about_M_at_the_top_Å": "Si(M) 0.00 0.00 0.00; O -1.19 -1.10 -0.10; O 1.41 -0.58 0.58; O -0.41 0.87 1.36; O(Y) -0.47 1.36 -1.08; O(X) 0.68 -0.35 -1.75; H(H) -0.01 0.68 -1.93; H -1.39 1.66 -1.01; Si 2.02 -0.93 -2.46; H 1.61 2.90 -1.12; O 3.36 -0.55 -1.65; O 1.93 -2.55 -2.59; O 2.13 -0.29 -3.94; O 0.13 1.35 -4.35", "rates": {"25 °C": {"log10_prefactor_per_s": 13.2, "log10_rate_once_there_per_s": -9.4, "log10_rate_at_1_bar_per_s": -10.7, "its_range_over_the_methods": [-13.3, -10.0], "free_energy_of_reaction_eV": 0.32}, "400 °C": {"log10_prefactor_per_s": 12.1, "log10_rate_once_there_per_s": 2.1, "log10_rate_at_1_bar_per_s": -2.0, "its_range_over_the_methods": [-3.2, -1.8], "free_energy_of_reaction_eV": 0.94}, "900 °C": {"log10_prefactor_per_s": 11.8, "log10_rate_once_there_per_s": 6.1, "log10_rate_at_1_bar_per_s": 1.1, "its_range_over_the_methods": [0.4, 1.3], "free_energy_of_reaction_eV": 1.73}}}}, {"cell": 3, "atoms_M_and_X": [2, 86], "chosen_for": "being typical", "outcome": "The path has one saddle. The barrier counts from another minimum of the molecule's, which lies 0.04 eV under the path's start. The products' lowest form is 0.11 eV under the path's own end.", "over_the_free_gas_and_the_bare_film_eV": {"before the top": {"r²SCAN+rVV10": -0.4, "r²SCAN": -0.28, "rev-vdW-DF2": -0.35, "PBE0-D3(BJ)": -0.35}, "top": {"r²SCAN+rVV10": 1.28, "r²SCAN": 1.44, "rev-vdW-DF2": 1.31, "PBE0-D3(BJ)": 1.41}, "products": {"r²SCAN+rVV10": -0.15, "r²SCAN": -0.05, "rev-vdW-DF2": -0.12, "PBE0-D3(BJ)": -0.1}}, "barrier_eV": {"r²SCAN+rVV10": 1.67, "r²SCAN": 1.73, "rev-vdW-DF2": 1.66, "PBE0-D3(BJ)": 1.76}, "r²SCAN+rVV10": {"zero-point_energies_to_add_eV": {"before the top": 0.07, "top": 0.01, "products": 0.1}, "top's_imaginary_wavenumber_with_the_rest_of_the_film_held_per_cm": 133, "bare_film": {"M's_neighbours_Å": "O 1.63, O 1.63, O 1.63, C 1.84", "X's_neighbours_Å": "Si 1.63, Si 1.63", "angles_at_X_from_M_degrees": [134], "distances_Å": {"M–X": 1.63}, "Bader_charges": {"M": 3.15, "X": -1.64}, "gap_at_Γ_eV": {"r²SCAN+rVV10": 6.33, "PBE0-D3(BJ)": 7.82}}, "before the top": {"distances_Å": {"M–X": 1.63, "M–Y": 4.25, "Y–H": 0.97, "X–H": 5.1}, "Bader_charges": {"M": 3.15, "X": -1.64, "Y": -1.26, "H": 0.62}, "Y's_neighbours_Å": "H 0.97, H 0.97", "gap_at_Γ_eV": {"r²SCAN+rVV10": 6.09, "PBE0-D3(BJ)": 7.87}}, "top": {"distances_Å": {"M–X": 1.87, "M–Y": 1.81, "Y–H": 1.47, "X–H": 1.05}, "Bader_charges": {"M": 3.14, "X": -1.56, "Y": -1.39, "H": 0.68}, "gap_at_Γ_eV": {"r²SCAN+rVV10": 5.83, "PBE0-D3(BJ)": 7.35}}, "products": {"distances_Å": {"M–X": 3.54, "M–Y": 1.61, "Y–H": 3.05, "X–H": 0.97}, "Bader_charges": {"M": 3.15, "X": -1.48, "Y": -1.48, "H": 0.68}, "Y's_neighbours_Å": "H 0.98, Si 1.61", "gap_at_Γ_eV": {"r²SCAN+rVV10": 6.32, "PBE0-D3(BJ)": 7.86}}, "atoms_about_M_at_the_top_Å": "Si(M) 0.00 0.00 0.00; O 1.00 1.19 -0.57; O 1.18 -1.04 0.65; O(Y) -1.50 1.03 -0.04; C -0.75 -1.16 -1.24; O(X) -0.46 0.32 1.78; H(H) -1.22 0.92 1.39; H -1.32 1.94 -0.31; H -1.59 -1.70 -0.77; H -1.18 -0.59 -2.07; H -0.05 -1.90 -1.63; Si 0.20 0.30 3.32; O 1.80 0.38 3.20; O -1.26 3.71 1.08; O -0.23 -1.12 3.97; H -3.94 2.06 0.58; H -3.48 2.69 -1.00; C -0.53 1.69 4.27; H -1.62 1.69 4.22", "rates": {"25 °C": {"log10_prefactor_per_s": 12.5, "log10_rate_once_there_per_s": -15.8, "log10_rate_at_1_bar_per_s": -16.7, "its_range_over_the_methods": [-19.5, -16.7], "free_energy_of_reaction_eV": 0.39}, "400 °C": {"log10_prefactor_per_s": 11.7, "log10_rate_once_there_per_s": -0.8, "log10_rate_at_1_bar_per_s": -4.6, "its_range_over_the_methods": [-5.9, -4.6], "free_energy_of_reaction_eV": 1.0}, "900 °C": {"log10_prefactor_per_s": 11.5, "log10_rate_once_there_per_s": 4.3, "log10_rate_at_1_bar_per_s": -0.3, "its_range_over_the_methods": [-1.1, -0.3], "free_energy_of_reaction_eV": 1.77}}}}, {"cell": 3, "atoms_M_and_X": [5, 58], "chosen_for": "being typical", "outcome": "The path has one saddle. The barrier counts from another minimum of the molecule's, which lies 0.09 eV under the path's start. The products' lowest form is 0.15 eV under the path's own end.", "over_the_free_gas_and_the_bare_film_eV": {"before the top": {"r²SCAN+rVV10": -0.37, "r²SCAN": -0.21, "rev-vdW-DF2": -0.28, "PBE0-D3(BJ)": -0.29}, "top": {"r²SCAN+rVV10": 1.39, "r²SCAN": 1.6, "rev-vdW-DF2": 1.4, "PBE0-D3(BJ)": 1.53}, "products": {"r²SCAN+rVV10": -0.04, "r²SCAN": 0.1, "rev-vdW-DF2": 0.03, "PBE0-D3(BJ)": 0.07}}, "barrier_eV": {"r²SCAN+rVV10": 1.76, "r²SCAN": 1.81, "rev-vdW-DF2": 1.69, "PBE0-D3(BJ)": 1.83}, "r²SCAN+rVV10": {"zero-point_energies_to_add_eV": {"before the top": 0.09, "top": 0.0, "products": 0.11}, "top's_imaginary_wavenumber_with_the_rest_of_the_film_held_per_cm": 577, "bare_film": {"M's_neighbours_Å": "O 1.63, O 1.63, O 1.63, C 1.84", "X's_neighbours_Å": "Si 1.63, Si 1.63", "angles_at_X_from_M_degrees": [133], "distances_Å": {"M–X": 1.63}, "Bader_charges": {"M": 3.15, "X": -1.64}, "gap_at_Γ_eV": {"r²SCAN+rVV10": 6.33, "PBE0-D3(BJ)": 7.82}}, "before the top": {"distances_Å": {"M–X": 1.64, "M–Y": 3.67, "Y–H": 0.97, "X–H": 3.32}, "Bader_charges": {"M": 3.15, "X": -1.64, "Y": -1.26, "H": 0.61}, "Y's_neighbours_Å": "H 0.97, H 0.97", "gap_at_Γ_eV": {"r²SCAN+rVV10": 6.19, "PBE0-D3(BJ)": 7.88}}, "top": {"distances_Å": {"M–X": 1.88, "M–Y": 1.89, "Y–H": 1.27, "X–H": 1.14}, "Bader_charges": {"M": 3.13, "X": -1.55, "Y": -1.35, "H": 0.64}, "gap_at_Γ_eV": {"r²SCAN+rVV10": 5.91, "PBE0-D3(BJ)": 7.41}}, "products": {"distances_Å": {"M–X": 3.18, "M–Y": 1.63, "Y–H": 3.29, "X–H": 0.97}, "Bader_charges": {"M": 3.14, "X": -1.48, "Y": -1.47, "H": 0.67}, "Y's_neighbours_Å": "H 0.98, Si 1.63", "gap_at_Γ_eV": {"r²SCAN+rVV10": 6.27, "PBE0-D3(BJ)": 7.86}}, "atoms_about_M_at_the_top_Å": "Si(M) 0.00 0.00 0.00; O -1.25 -0.85 0.64; O 1.27 -1.11 0.03; C 0.75 1.28 1.14; O(X) -0.18 -0.38 -1.84; O(Y) -0.97 1.40 -0.82; H(H) -0.64 0.66 -1.80; H -0.62 2.28 -0.67; H 1.51 1.88 0.62; H -0.01 1.97 1.52; H 1.26 0.84 2.01; Si -1.04 -1.52 -2.69; H 2.55 0.37 -2.10; H -3.30 1.13 -0.64; O -2.57 -1.48 -2.19; O -0.41 -2.97 -2.45; H 0.45 1.66 -3.84; O -0.91 -1.13 -4.25; H -2.72 2.69 -2.45", "rates": {"25 °C": {"log10_prefactor_per_s": 13.4, "log10_rate_once_there_per_s": -16.4, "log10_rate_at_1_bar_per_s": -18.3, "its_range_over_the_methods": [-21.8, -18.3], "free_energy_of_reaction_eV": 0.52}, "400 °C": {"log10_prefactor_per_s": 12.3, "log10_rate_once_there_per_s": -0.8, "log10_rate_at_1_bar_per_s": -5.4, "its_range_over_the_methods": [-7.0, -5.4], "free_energy_of_reaction_eV": 1.14}, "900 °C": {"log10_prefactor_per_s": 12.0, "log10_rate_once_there_per_s": 4.5, "log10_rate_at_1_bar_per_s": -0.8, "its_range_over_the_methods": [-1.7, -0.8], "free_energy_of_reaction_eV": 1.91}}}}, {"cell": 3, "atoms_M_and_X": [9, 72], "chosen_for": "being typical", "outcome": "The path has one saddle.", "over_the_free_gas_and_the_bare_film_eV": {"before the top": {"r²SCAN+rVV10": -0.38, "r²SCAN": -0.26, "rev-vdW-DF2": -0.33, "PBE0-D3(BJ)": -0.34}, "top": {"r²SCAN+rVV10": 1.32, "r²SCAN": 1.49, "rev-vdW-DF2": 1.28, "PBE0-D3(BJ)": 1.45}, "products": {"r²SCAN+rVV10": 0.15, "r²SCAN": 0.31, "rev-vdW-DF2": 0.23, "PBE0-D3(BJ)": 0.23}}, "barrier_eV": {"r²SCAN+rVV10": 1.7, "r²SCAN": 1.75, "rev-vdW-DF2": 1.61, "PBE0-D3(BJ)": 1.79}, "r²SCAN+rVV10": {"zero-point_energies_to_add_eV": {"before the top": 0.08, "top": 0.0, "products": 0.1}, "top's_imaginary_wavenumber_with_the_rest_of_the_film_held_per_cm": 472, "bare_film": {"M's_neighbours_Å": "O 1.62, O 1.62, O 1.63, C 1.84", "X's_neighbours_Å": "Si 1.62, Si 1.62", "angles_at_X_from_M_degrees": [141], "distances_Å": {"M–X": 1.62}, "Bader_charges": {"M": 3.15, "X": -1.64}, "gap_at_Γ_eV": {"r²SCAN+rVV10": 6.33, "PBE0-D3(BJ)": 7.82}}, "before the top": {"distances_Å": {"M–X": 1.64, "M–Y": 3.8, "Y–H": 0.97, "X–H": 2.09}, "Bader_charges": {"M": 3.15, "X": -1.64, "Y": -1.25, "H": 0.62}, "Y's_neighbours_Å": "H 0.97, H 0.97", "gap_at_Γ_eV": {"r²SCAN+rVV10": 5.69, "PBE0-D3(BJ)": 7.5}}, "top": {"distances_Å": {"M–X": 1.87, "M–Y": 1.83, "Y–H": 1.32, "X–H": 1.1}, "Bader_charges": {"M": 3.15, "X": -1.54, "Y": -1.38, "H": 0.66}, "gap_at_Γ_eV": {"r²SCAN+rVV10": 5.65, "PBE0-D3(BJ)": 7.14}}, "products": {"distances_Å": {"M–X": 3.31, "M–Y": 1.65, "Y–H": 1.79, "X–H": 0.98}, "Bader_charges": {"M": 3.14, "X": -1.47, "Y": -1.44, "H": 0.65}, "Y's_neighbours_Å": "H 0.97, Si 1.65", "gap_at_Γ_eV": {"r²SCAN+rVV10": 6.17, "PBE0-D3(BJ)": 7.78}}, "atoms_about_M_at_the_top_Å": "Si(M) 0.00 0.00 0.00; O -0.60 -1.40 0.62; O 1.16 -0.60 -1.08; O(Y) -1.40 1.06 0.52; O(X) -1.05 0.37 -1.50; C 1.20 0.94 1.11; H(H) -1.61 0.98 -0.78; H 1.64 1.78 0.55; H 2.03 0.30 1.42; H 0.73 1.35 2.01; H -1.37 1.78 1.15; Si -1.82 -0.45 -2.72; C -0.93 -1.98 -3.18; O -3.33 -0.76 -2.22; O -1.89 0.62 -3.95; H -3.86 2.00 -0.81; O -2.66 2.75 2.57", "rates": {"25 °C": {"log10_prefactor_per_s": 13.2, "log10_rate_once_there_per_s": -15.5, "log10_rate_at_1_bar_per_s": -17.2, "its_range_over_the_methods": [-20.0, -16.5], "free_energy_of_reaction_eV": 0.69}, "400 °C": {"log10_prefactor_per_s": 12.2, "log10_rate_once_there_per_s": -0.5, "log10_rate_at_1_bar_per_s": -4.9, "its_range_over_the_methods": [-6.2, -4.6], "free_energy_of_reaction_eV": 1.28}, "900 °C": {"log10_prefactor_per_s": 11.9, "log10_rate_once_there_per_s": 4.6, "log10_rate_at_1_bar_per_s": -0.6, "its_range_over_the_methods": [-1.3, -0.4], "free_energy_of_reaction_eV": 2.01}}}}, {"cell": 3, "atoms_M_and_X": [17, 55], "chosen_for": "low products", "outcome": "The path has one saddle. The barrier counts from another minimum of the molecule's, which lies 0.05 eV under the path's start. With the rest of the film held, the reacting atoms have no unstable vibration at the top, so their softest stands in for it, and any rate is rougher. The products' lowest form is 0.26 eV under the path's own end.", "over_the_free_gas_and_the_bare_film_eV": {"before the top": {"r²SCAN+rVV10": -0.28, "r²SCAN": -0.16, "rev-vdW-DF2": -0.22, "PBE0-D3(BJ)": -0.23}, "top": {"r²SCAN+rVV10": 1.4, "r²SCAN": 1.51, "rev-vdW-DF2": 1.33, "PBE0-D3(BJ)": 1.47}, "products": {"r²SCAN+rVV10": -0.37, "r²SCAN": -0.33, "rev-vdW-DF2": -0.37, "PBE0-D3(BJ)": -0.33}}, "barrier_eV": {"r²SCAN+rVV10": 1.68, "r²SCAN": 1.67, "rev-vdW-DF2": 1.55, "PBE0-D3(BJ)": 1.7}, "r²SCAN+rVV10": {"zero-point_energies_to_add_eV": {"before the top": 0.07, "top": 0.04, "products": 0.11}, "bare_film": {"M's_neighbours_Å": "O 1.63, O 1.63, O 1.63, C 1.83", "X's_neighbours_Å": "Si 1.63, Si 1.63", "angles_at_X_from_M_degrees": [160], "distances_Å": {"M–X": 1.63}, "Bader_charges": {"M": 3.16, "X": -1.66}, "gap_at_Γ_eV": {"r²SCAN+rVV10": 6.33, "PBE0-D3(BJ)": 7.82}}, "before the top": {"distances_Å": {"M–X": 1.63, "M–Y": 3.48, "Y–H": 0.97, "X–H": 3.1}, "Bader_charges": {"M": 3.15, "X": -1.66, "Y": -1.25, "H": 0.62}, "Y's_neighbours_Å": "H 0.97, H 0.97", "gap_at_Γ_eV": {"r²SCAN+rVV10": 6.25, "PBE0-D3(BJ)": 7.84}}, "top": {"distances_Å": {"M–X": 1.95, "M–Y": 1.8, "Y–H": 1.5, "X–H": 1.02}, "Bader_charges": {"M": 3.14, "X": -1.53, "Y": -1.41, "H": 0.67}, "gap_at_Γ_eV": {"r²SCAN+rVV10": 5.76, "PBE0-D3(BJ)": 7.29}}, "products": {"distances_Å": {"M–X": 4.17, "M–Y": 1.64, "Y–H": 1.77, "X–H": 0.98}, "Bader_charges": {"M": 3.15, "X": -1.51, "Y": -1.48, "H": 0.69}, "Y's_neighbours_Å": "H 0.98, Si 1.64", "gap_at_Γ_eV": {"r²SCAN+rVV10": 6.21, "PBE0-D3(BJ)": 7.78}}, "atoms_about_M_at_the_top_Å": "Si(M) 0.00 0.00 0.00; O 0.60 -1.34 0.77; O -0.02 -0.65 -1.58; O(Y) -0.64 0.74 1.51; C 1.19 1.40 -0.32; O(X) -1.94 0.02 -0.14; H(H) -1.92 0.38 0.81; H -0.21 0.43 2.31; H 0.75 2.11 -1.03; H 2.11 1.03 -0.77; H 1.44 1.95 0.59; Si -3.44 -0.60 -0.61; O -3.49 -2.16 -0.15; O -3.63 -0.51 -2.20; C -4.71 0.39 0.25; H -4.58 0.36 1.34", "rates": {"25 °C": {"log10_prefactor_per_s": 11.9, "log10_rate_once_there_per_s": -16.5, "log10_rate_at_1_bar_per_s": -19.3, "its_range_over_the_methods": [-21.0, -18.1], "free_energy_of_reaction_eV": 0.19}, "400 °C": {"log10_prefactor_per_s": 11.4, "log10_rate_once_there_per_s": -1.2, "log10_rate_at_1_bar_per_s": -5.9, "its_range_over_the_methods": [-6.6, -5.3], "free_energy_of_reaction_eV": 0.81}, "900 °C": {"log10_prefactor_per_s": 11.2, "log10_rate_once_there_per_s": 4.0, "log10_rate_at_1_bar_per_s": -1.1, "its_range_over_the_methods": [-1.5, -0.8], "free_energy_of_reaction_eV": 1.6}}}}], "run_times": ["r²SCAN+rVV10 relaxation of the film alone, in VASP, 3 runs (144 atoms): 348 to 541 s each on 16 vCPUs (AMD EPYC).", "a search for the reaction's paths with the learned potential PET-MAD and D3(BJ), 3 runs (147 atoms): 5,403 to 6,845 s each on 8 vCPUs (AMD EPYC).", "r²SCAN+rVV10 search for the saddle and its two sides, in VASP, with the learned potential PET-MAD choosing the steps, 6 runs (147 atoms): 2,256 to 3,456 s each on 16 vCPUs (AMD EPYC, Intel Xeon).", "r²SCAN+rVV10 relaxation of the products, in VASP, with the learned potential PET-MAD choosing the steps, 6 runs (147 atoms): 299 to 949 s each on 16 vCPUs (AMD EPYC, Intel Xeon).", "single points in r²SCAN+rVV10, then rev-vdW-DF2, then r²SCAN, then PBE0-D3(BJ), in VASP, 21 runs (3 to 147 atoms): 158 to 3,637 s each on 16 vCPUs (AMD EPYC, Intel Xeon).", "r²SCAN+rVV10 vibrations of the reacting atoms, by finite differences, in VASP, 24 runs (144 to 147 atoms): 646 to 4,226 s each on 16 vCPUs (AMD EPYC, Intel Xeon).", "r²SCAN+rVV10 single points with no spin, opposed spins and as a triplet, in VASP, 12 runs (147 atoms): 671 to 5,681 s each on 16 vCPUs (AMD EPYC, Intel Xeon).", "r²SCAN+rVV10 relaxation of the film once the gas is taken out, in VASP, with the learned potential PET-MAD choosing the steps, 6 runs (144 atoms): 471 to 807 s each on 16 vCPUs (AMD EPYC, Intel Xeon).", "r²SCAN+rVV10 relaxation and vibrations of the free gas, in VASP (3 atoms): 507 s on 16 vCPUs (Intel Xeon)."]}